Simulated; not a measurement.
{"formula": "SrAg2(CO3)2", "space_group": "P-3", "property": "Bader charges", "method": {"name": "r²SCAN+rVV10, with Bader's analysis of the density", "program": "our DFT code", "known_error": "In our tests on over 100 crystals, our DFT code's and VASP's mean charges of an element differed by 0.01 e in the median, and by about 0.3 e at most, in perchlorates, where our DFT code's match a calculation with all the electrons."}, "notes": ["A Bader charge is not an oxidation state: in a salt it's usually smaller, and in an alloy it also counts how the atoms share the space.", "Our own script averages the atoms' charges, and gives any maximum of the density on a bond between two like atoms of a non-metal or metalloid to those atoms.", "The remaining notes are on the crystal's structure and ground state.", "r²SCAN+rVV10 puts Cu's and Ag's filled d levels too high, so such a compound's gap is typically 0.8 to 1.5 eV too narrow, and can close."], "structure": {"cell": {"a": 5.446, "c": 5.938}, "sites": [["Ag", "2d", "1/3", "2/3", 0.2873], ["Sr", "1a", 0, 0, 0], ["C", "2d", "1/3", "2/3", 0.7571], ["O", "6g", 0.118, 0.4136, 0.7572]], "relaxed_in": "r²SCAN+rVV10", "starting_structure": "a calculated one from the Alexandria database"}, "values": {"mean_charges_e": {"Ag": 0.68, "Sr": 1.68, "C": 2.33, "O": -1.29}, "mean_basin_volumes_Å3": {"Ag": 20.3, "Sr": 16.5, "C": 2.8, "O": 14.7}}, "ground_state": {"method": "r²SCAN+rVV10", "program": "our DFT code", "energy_above_hull_meV_per_atom": 102, "magnetic_order": "none"}, "run_times": {"this_property": ["Our DFT code, r²SCAN+rVV10 single point with Bader charges (11 atoms, 324 k-points): 20 s on 4 vCPUs (AMD EPYC)."]}}